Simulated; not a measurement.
{"formula": "Y3RhPd2", "space_group": "Cmmm", "property": "Bader charges", "method": {"name": "r²SCAN, with Bader's analysis of the density", "program": "our DFT code", "known_error": "In our tests on over 100 crystals, our DFT code's and VASP's mean charges of an element differed by 0.01 e in the median, and by about 0.3 e at most, in perchlorates, where our DFT code's match a calculation with all the electrons."}, "notes": ["A Bader charge is not an oxidation state: in a salt it's usually smaller, and in an alloy it also counts how the atoms share the space.", "Our own script averages the atoms' charges, and gives any maximum of the density on a bond between two like atoms of a non-metal or metalloid to those atoms.", "Electrons between the atoms, as in an electride, count as an atom's unless the density has a maximum there."], "structure": {"cell": {"a": 4.906, "b": 14.702, "c": 6.96}, "sites": [["Y", "4k", 0, 0, 0.2461], ["Y", "8n", 0, 0.3314, 0.2442], ["Rh", "4i", 0, 0.1665, 0], ["Pd", "2b", 0.5, 0, 0], ["Pd", "2c", 0.5, 0, 0.5], ["Pd", "4j", 0, 0.1659, 0.5]], "relaxed_in": "r²SCAN", "starting_structure": "a calculated one from the Alexandria database"}, "values": {"mean_charges_e": {"Y": 1.64, "Rh": -1.78, "Pd": -1.57}, "mean_basin_volumes_Å3": {"Y": 15.2, "Rh": 26.9, "Pd": 26.5}}, "ground_state": {"method": "r²SCAN", "program": "our DFT code", "energy_above_hull_meV_per_atom": 21, "magnetic_order": "none"}, "run_times": {"this_property": ["Our DFT code, r²SCAN single point with Bader charges (12 atoms, 360 k-points): 17 s on 16 vCPUs (AMD EPYC)."]}}